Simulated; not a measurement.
{"formula": "Sr2ZnO3", "space_group": "Pnma", "property": "point defect", "of": {"defect": "Al on Zn's site"}, "method": {"name": "r²SCAN supercell at one k-point, searched from several starting structures in PBEsol, corrected for its size, and set against HSE06's band edges", "program": "VASP 6.6.1, with our DFT code for the band edges and the permittivity, and pydefect 0.10.1 for the correction", "known_error": "Twenty donors' levels were 0.15 eV from measured ones on average, but the seven deeper than 0.1 eV were 0.4 off and the worst 1.4; formation energies were 0.5 eV off for Schottky and Frenkel pairs, nearly all in halides, and a like calculation of neutral oxygen vacancies was 0.8 eV off."}, "notes": ["Charges from +1 to −1 were calculated, in a supercell of 96 atoms whose images lie 10.0 Å apart. There, at one mean-value k-point, away from Γ, VASP relaxed ten defect structures with PBEsol, and then, with r²SCAN, the best at each charge that the defect held. A relaxation stops, often at its first step in the second functional, once it is predicted to gain under 4 meV more in the first or 8 meV in the second, and that gain is counted. One that runs out of steps may have up to 50 meV left. The size correction (after Kumagai and Oba) uses a static permittivity of 12.6 to 13.7 by axis.", "The remaining notes are on the crystal's structure and ground state.", "The gap in r²SCAN is typically 20 to 30% too narrow, by our tests."], "caution": "Some of these results are doubtful; see the notes after them.", "structure": {"cell": {"a": 7.222, "b": 3.485, "c": 13.917}, "sites": [["Sr", "4c", 0.0912, 0.25, 0.2175], ["Sr", "4c", 0.2196, 0.25, 0.9514], ["Zn", "4c", 0.1121, 0.25, 0.6248], ["O", "4c", 0.0197, 0.25, 0.4], ["O", "4c", 0.1655, 0.25, 0.7667], ["O", "4c", 0.363, 0.25, 0.5711]], "relaxed_in": "r²SCAN", "starting_structure": "a guess, made by putting other elements into another crystal's structure, and relaxing or resizing it with learned potentials"}, "values": {"host_band_gap_eV": 4.3, "stable_charges": [1, 0], "transition_levels": [{"charges": "+1/0", "above_valence_band_eV": 4.27, "below_conduction_band_eV": 0.03, "kind": "shallow donor"}], "formation_energy_with_fermi_level_at_valence_band_top_eV": {"+1": -2.27, "0": 2.0}, "formation_energy_with_fermi_level_in_mid_gap_eV": -0.12, "growth_for_these_energies": {"favours_the_defect": "most", "chemical_potentials_from_elements_at_0_K_eV": {"Al": -3.78, "Zn": -0.03}, "in_equilibrium_with": ["the phases into which the crystal would decompose, in its place", "solid SrO from the Materials Project", "solid SrZnO₂ from the Materials Project", "solid Sr₄Zn₅₁ from the Materials Project", "solid Sr₁₀Al₆O₁₉ from the Materials Project"]}}, "ground_state": {"method": "r²SCAN", "program": "our DFT code", "energy_above_hull_meV_per_atom": 6, "magnetic_order": "none"}, "notes_on_the_results": {"notes": ["Aligned by the mean electrostatic potential, HSE06's valence-band top lies 0.79 eV below r²SCAN's, and its conduction-band bottom 0.22 eV above r²SCAN's, whose gap is 3.29 eV with the supercell's settings. Unless it is said below, a deep level stays put while those edges move, so its depth changes by that edge's shift.", "The level (+1/0) is shallow: no deeper state of its electron was found by a search that began in PBEsol, and a hydrogen-like model with a calculated band mass of 0.35 free-electron masses binds it by roughly 0.027 eV.", "At a charge of +1, it has 4 O at 1.77 to 1.81 Å, where Zn had 4 O at 1.96 to 2.02 Å.", "These energies put the crystal 6 meV per atom above its competing phases of other formulas, which is within the functional's error, so it is taken as level with them, which narrows the chemical potentials' range or fixes them.", "At a charge of −1 the extra electrons spread widely from each of the search's usual starting structures that settled in PBEsol, whose conduction band lies too low. So four distorted starting structures were relaxed again at a k-point where that band lies 0.74 eV higher. None gave a settled structure with those electrons localised in the gap. A DX centre isn't ruled out.", "O₂ is taken as no richer than at 1000 K and 1 bar, and all else is at 0 K. With the Fermi level less than 2.27 eV above the valence-band top its energy is below zero, so it would form until it had pushed the Fermi level back.", "Only the nearest neighbours are listed, so longer bonds may be left out. HSE06 often makes so wide a gap too narrow, by a few tenths of an eV or, in the widest, by over 2 eV, so levels may lie further from one edge or both than is given, and one just inside the true gap may be missed. The edges' error also passes into the formation energies of charged states, and of those with a shallow or localised carrier."]}, "run_times": {"this_property": ["Our DFT code, r²SCAN single point (24 atoms, 30 k-points): 18 s on 4 vCPUs (AMD EPYC).", "Our DFT code, HSE06 single point (24 atoms, 24 k-points): 64 s on 16 vCPUs (AMD EPYC).", "Our DFT code, r²SCAN single point with band energies (24 atoms, 72 k-points, bands at 4 k-points): 26 s on 4 vCPUs (AMD EPYC).", "Our DFT code, r²SCAN DFPT Γ-point phonons, permittivity and Born charges with their ground state (24 atoms, 30 k-points, further k-points of its own for the field's response): 78 s on 16 vCPUs (AMD EPYC).", "pydefect, finite-size charge corrections, 9 runs: 3 s each on 4 vCPUs, summing to 27 s.", "Its runs, timed or not, include those on the perfect crystal, and any on an element, but not those behind its hull of competing phases."]}}